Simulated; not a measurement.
{"formula": "Y3CuN", "space_group": "Cmcm", "property": "plasma frequency and Fermi velocity", "method": {"name": "r²SCAN", "program": "The DFT code and BoltzTraP2 26.3.1", "known_error": "In our tests on 28 metals, its plasma frequencies missed the measured ones by 13% in the median and were mostly too high, most of all in the magnets Fe and FeSn, at 1.7 and 2.6 times the measured."}, "notes": ["BoltzTraP2 interpolated the bands from 460 irreducible k-points. The sums over the Fermi surface are at 300 K, without spin–orbit coupling. The plasma frequency is Drude's, unscreened. All electrons are taken to have one mean free path λ, which isn't calculated. Correlations that make electrons heavier are left out.", "These are the figures of the magnetic order that is given, and can change much with that order.", "The remaining notes are on the crystal's structure and ground state.", "r²SCAN can give a metal moments that are too large, or that the real one lacks, and can choose the wrong order."], "caution": "The crystal's structure or ground state is in some doubt; see the notes after the results.", "values": {"plasma_frequency_eV": 2.12, "rms_fermi_velocity_1e5_m_per_s": 2.78, "resistivity_times_mean_free_path_1e-16_ohm_m2": 33.8, "lowest_plasma_frequency_eV": 0.96, "highest_plasma_frequency_eV": 2.69, "resistivity_times_mean_free_path_along_best_axis_1e-16_ohm_m2": 21.7, "resistivity_times_mean_free_path_along_worst_axis_1e-16_ohm_m2": 124, "spin_polarisation_of_current_percent": 7}, "structure": {"cell": {"a": 3.539, "b": 12.397, "c": 9.483}, "sites": [["Y", "4c", 0, 0.0652, 0.25], ["Y", "8f", 0, 0.3748, 0.0617], ["Cu", "4c", 0, 0.7498, 0.25], ["N", "4a", 0, 0, 0]], "relaxed_in": "r²SCAN", "starting_structure": "a calculated one from the Alexandria database"}, "ground_state": {"method": "r²SCAN", "program": "dft", "energy_above_hull_meV_per_atom": 64, "magnetic_order": "ferromagnetic", "kind_of_order_is_decided_in_this_method": false}, "notes_on_the_results": {"notes": ["The plasma frequency is 2.69 eV along c, 2.30 along a and 0.96 along b, with a root mean square of 2.12.", "The resistivity times λ is 21.7 × 10⁻¹⁶ Ω m² along c, 29.0 along a and 124 along b, with a harmonic mean of 33.8.", "The mean plasma frequency is 1.55 eV for the majority spin and 1.44 eV for the minority spin, which add in squares. In these sums the two spins have 0.30 and 0.16 states per eV and atom, with root-mean-square velocities of 2.51 and 3.24 × 10⁵ m/s. With one relaxation time, the current's spin polarisation is 7%, in favour of the majority spin.", "The remaining notes are on the crystal's structure and ground state.", "The magnetic order is undecided, since a rougher run with opposed spins, which are slight within the atomic spheres, ended near or below parallel spins and wasn't followed up."]}, "run_times": {"this_property": ["r²SCAN single point with band energies, 5 runs (10 atoms, 432 k-points, spin-polarised): from 30 s (bands at 88 k-points) to 42 s (bands at 460 k-points) on 16 vCPUs (AMD EPYC), summing to 3.0 min.", "BoltzTraP2, band interpolation and Boltzmann transport, 3 runs (10 atoms): from 5 s (15 bands, 88 irreducible k-points) to 6 s (16 bands, 460 irreducible k-points) on 4 vCPUs (AMD EPYC), summing to 16 s.", "Together these used 48 vCPU-minutes."]}}